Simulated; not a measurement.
{"formula": "CaIn2O4", "space_group": "Fd-3m", "property": "band gap", "method": {"name": "HSE06, without phonons or spin–orbit coupling, but for the values that name the coupling", "program": "dft", "known_error": "In our tests on 31 oxides and halides of Zn, Cd, Ga, In, Ge, Sn or Sb, HSE06's gap was nearly always narrower than the measured one, by 0.55 eV on average."}, "caution": "The crystal's structure or ground state is in some doubt; see the notes after the results.", "structure": {"origin_choice": 2, "cell": {"a": 9.28}, "sites": [["Ca", "8a", 0.125, 0.125, 0.125], ["In", "16d", 0.5, 0.5, 0.5], ["O", "32e", 0.264, 0.264, 0.264]], "relaxed_in": "r²SCAN", "starting_structure": "a calculated one from the Materials Project"}, "values": {"band_gap_eV": 3.56, "gap_type": "direct", "valence_top_at": "Γ", "conduction_bottom_at": "Γ", "least_direct_gap_eV": 3.56, "band_gap_with_spin_orbit_eV": 3.56}, "measured": ["Measured on CaIn2O4 (Pnma): band gap 3.2 eV (powder, approximate, RuO2-loaded photocatalyst).", "Measured on CaIn2O4 (orthorhombic, Pnma): band gap 3.88 eV (powder, diffuse reflectance)."], "ground_state": {"method": "r²SCAN", "program": "dft", "energy_above_hull_meV_per_atom": 16, "band_gap_eV": 2.64, "magnetic_order": "none"}, "notes_on_the_results": {"notes": ["Spin–orbit coupling doesn't change the gap in r²SCAN on this structure, and so is taken not to change HSE06's.", "The remaining notes are on the crystal's structure and ground state.", "The crystal lies 16 meV per atom above another structure of this formula, one built by analogy with a form of SrIn₂O₄, in space group Pnma."]}, "run_times": {"this_property": ["HSE06 single point with band energies (14 atoms, 4×4×4 k-mesh, bands at 1 k-point): 17 s on 16 vCPUs (AMD EPYC).", "r²SCAN+SOC single point with band energies (14 atoms, 4×4×4 k-mesh, with a search for the band edges): 50 s on 16 vCPUs (Intel Xeon).", "Together these used 18 vCPU-minutes.", "Of these, the runs added for a study of the band edges with spin–orbit coupling used 13 vCPU-minutes."]}}